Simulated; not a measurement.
{"series": "CH2CHCHO* + O* → CH2CHCO* + OH*, on the clean faces of conductors", "what_changes": "the face", "about": "These values are gathered from the members' own records, and the series may have further members that aren't given here. A pair of members is compared in the methods that have both. The methods disagree on it if two put it in opposite orders, each by more than any stated margin, and it's otherwise too close to tell if one is within that margin. Signs are counted likewise. A percentage is null where the mean size is within the margin. Agreement between methods doesn't show that they're right.", "quantities": [{"quantity": "the reaction's energy, in eV", "methods_and_checks": ["Plane-wave PAW DFT. rev-vdW-DF2 made the structures and vibrations, from starts that learned potentials proposed, and r²SCAN+rVV10, optB88-vdW and RPBE are single points on those structures. optB88-vdW is close kin to rev-vdW-DF2, so their agreement shows little, and RPBE has no dispersion, so it binds large fragments too weakly. A star marks what is adsorbed. Each fragment is alone in its cell on a clean face, where a film that grows is crowded and rough. Energies are electronic, with no zero-point energy unless they say so. Against 9 binding energies of H, O and small molecules on Ru, Rh and Ir, derived from measurements, the mean absolute error was 0.33 eV (29% of the mean size) in rev-vdW-DF2, 0.49 (43%) in r²SCAN+rVV10, 0.33 (29%) in optB88-vdW and 0.29 (25%) in RPBE. In rev-vdW-DF2, all of them were too strong. RPBE's error is mostly that of NH₃ and two alkanes, which it binds too weakly or not at all. In rev-vdW-DF2, 7 differences between them of over 0.2 eV (0.61 on average) were 25% off, and 100% had the right sign. So rev-vdW-DF2 missed our pass mark (0.2 eV and 25%, with differences under 50% off and 85% right in sign). Trends between faces are barely tested. No measured case had a halogen, a precursor or a large ligand, or was on Mo or a compound."], "members": [{"member": "Ni(111)", "rev-vdW-DF2": 0.19, "r²SCAN+rVV10": 0.11, "optB88-vdW": 0.27, "RPBE": 0.24}, {"member": "Rh(111)", "rev-vdW-DF2": 0.04, "r²SCAN+rVV10": 0.01, "optB88-vdW": 0.09, "RPBE": 0.03}, {"member": "Ru(0001)", "rev-vdW-DF2": 0.38, "r²SCAN+rVV10": 0.39, "optB88-vdW": 0.45, "RPBE": 0.38}], "agreement": {"margin": 0.05, "all methods but RPBE": {"on_each_member's_sign": {"agree": 2, "disagree": 0, "too_close_to_tell": 1}, "on_each_pair's_order": {"agree": 3, "disagree": 0}}, "all methods": {"on_each_member's_sign": {"agree": 2, "disagree": 0, "too_close_to_tell": 1}, "on_each_pair's_order": {"agree": 3, "disagree": 0}}, "r²SCAN+rVV10 against rev-vdW-DF2": {"on_each_member's_sign": {"agree": 2, "disagree": 0, "too_close_to_tell": 1}, "on_each_pair's_order": {"agree": 3, "disagree": 0}, "mean_difference": -0.0333, "mean_absolute_difference_as_percent_of_the_mean_size": 19.7, "mean_absolute_difference_in_changes_between_members_as_percent_of_their_mean_size": 26.5}, "optB88-vdW against rev-vdW-DF2": {"on_each_member's_sign": {"agree": 2, "disagree": 0, "too_close_to_tell": 1}, "on_each_pair's_order": {"agree": 3, "disagree": 0}, "mean_difference": 0.0667, "mean_absolute_difference_as_percent_of_the_mean_size": 32.8, "mean_absolute_difference_in_changes_between_members_as_percent_of_their_mean_size": 8.8}, "RPBE against rev-vdW-DF2": {"on_each_member's_sign": {"agree": 2, "disagree": 0, "too_close_to_tell": 1}, "on_each_pair's_order": {"agree": 3, "disagree": 0}, "mean_difference": 0.0133, "mean_absolute_difference_as_percent_of_the_mean_size": 9.8, "mean_absolute_difference_in_changes_between_members_as_percent_of_their_mean_size": 17.6}}}, {"quantity": "the barrier, as the rise from the reactants to the highest of them, the top and the products, in eV", "methods_and_checks": ["Plane-wave PAW DFT. rev-vdW-DF2 made the structures and vibrations, from starts that learned potentials proposed, and r²SCAN+rVV10, optB88-vdW and RPBE are single points on those structures. optB88-vdW is close kin to rev-vdW-DF2, so their agreement shows little, and RPBE has no dispersion, so it binds large fragments too weakly. A star marks what is adsorbed. Each fragment is alone in its cell on a clean face, where a film that grows is crowded and rough. Energies are electronic, with no zero-point energy unless they say so. Against 15 barriers of small molecules on Ru, Rh, Ir and NiAl, derived from measurements (three are those of functionals that match molecular beams, one of them RPBE), the mean absolute error was 0.41 eV (46% of the mean size) in rev-vdW-DF2, 0.50 (55%) in r²SCAN+rVV10, 0.35 (39%) in optB88-vdW and 0.16 (18%) in RPBE. On average rev-vdW-DF2 put the 7 from the gas 0.56 eV (77%) too low, the 5 splittings on the surface 0.29 eV (31%) too low and the 3 recombinations 0.28 eV (22%) too high. In rev-vdW-DF2, 29 differences between them of over 0.2 eV (0.87 on average) were 58% off, and 86% had the right sign. So rev-vdW-DF2 missed our pass mark (0.2 eV and 25%, with differences under 50% off and 85% right in sign). RPBE met it. Trends between faces are barely tested. No measured case had a halogen, a precursor or a large ligand, or was on Mo or a silicide."], "members": [{"member": "Ni(111)", "rev-vdW-DF2": 1.37, "r²SCAN+rVV10": 1.42, "optB88-vdW": 1.49, "RPBE": 1.44}, {"member": "Rh(111)", "rev-vdW-DF2": 1.5, "r²SCAN+rVV10": 1.65, "optB88-vdW": 1.55, "RPBE": 1.49}, {"member": "Ru(0001)", "rev-vdW-DF2": 1.44, "r²SCAN+rVV10": 1.5, "optB88-vdW": 1.56, "RPBE": 1.51}], "agreement": {"margin": 0.05, "all methods but RPBE": {"on_each_member's_sign": {"agree": 3, "disagree": 0}, "on_each_pair's_order": {"agree": 2, "disagree": 0, "too_close_to_tell": 1}}, "all methods": {"on_each_member's_sign": {"agree": 3, "disagree": 0}, "on_each_pair's_order": {"agree": 1, "disagree": 0, "too_close_to_tell": 2}}, "r²SCAN+rVV10 against rev-vdW-DF2": {"on_each_member's_sign": {"agree": 3, "disagree": 0}, "on_each_pair's_order": {"agree": 3, "disagree": 0}, "mean_difference": 0.0867, "mean_absolute_difference_as_percent_of_the_mean_size": 6.0, "mean_absolute_difference_in_changes_between_members_as_percent_of_their_mean_size": 76.9}, "optB88-vdW against rev-vdW-DF2": {"on_each_member's_sign": {"agree": 3, "disagree": 0}, "on_each_pair's_order": {"agree": 2, "disagree": 0, "too_close_to_tell": 1}, "mean_difference": 0.0967, "mean_absolute_difference_as_percent_of_the_mean_size": 6.7, "mean_absolute_difference_in_changes_between_members_as_percent_of_their_mean_size": 53.8}, "RPBE against rev-vdW-DF2": {"on_each_member's_sign": {"agree": 3, "disagree": 0}, "on_each_pair's_order": {"agree": 1, "disagree": 0, "too_close_to_tell": 2}, "mean_difference": 0.0433, "mean_absolute_difference_as_percent_of_the_mean_size": 3.5, "mean_absolute_difference_in_changes_between_members_as_percent_of_their_mean_size": 61.5}}}]}